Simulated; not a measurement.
{"title": "Diffusion of Li through V₂AlC, by Al vacancies", "series": ["Guests in V₂AlC, on the Al site", "Li in conducting carbides, on a metal's site"], "method": "Plane-wave PAW DFT in our DFT code, in a neutral periodic cell of the ideal crystal, of fixed size, at 0 K, with no zero-point energy or spin–orbit coupling. The learned potential PET-OMat-S 1.0 proposed starting structures, and gives none of the values. r²SCAN relaxed them with quicker settings: a 2×2×2 k-mesh, a smearing of 0.2 eV, coarser grids, larger cores for a host's late metals, and plane waves that fade out around 390 eV. r²SCAN's energies are single points at those structures, on a 6×6×5 mesh (interpolated from a coarser one) with that cutoff at 390 eV and a search for lower electronic and magnetic states, and are extrapolated from a smearing of 0.1 eV to none. PBEsol, RPBE and optB86b-vdW gave single points on the coarse mesh, with spin only where r²SCAN has moments and with those structures stretched to each one's own lattice, and take r²SCAN's correction for the mesh.", "search": "The potential found 12 forms and tried 41 paths between them. r²SCAN then made 13 relaxations, screened the saddles that could matter by single points, and made 4 climbing-image elastic bands, from bent starts. No saddle's vibrations were calculated. The search allows one vacancy, within 5.7 Å of the guest, and at most one host atom on a wrong site, so it leaves out clusters of vacancies. This is diffusion through the perfect lattice, while in a real film grain boundaries are often much faster.", "definitions": "The migration barrier is the highest saddle of the lowest path found on which the guest can travel without end, over the defect's lowest form. The pair has to travel as a whole, so the vacancy must also get round the guest, or leave it and come back. A binding energy is positive where the two attract. The activation energies are the highest saddle over the lone guest on its site, with and without the cost of making the vacancy, and hold at low temperature while few guests are paired. But where a vacancy costs less than the binding energy, most guests on these sites are paired in equilibrium, so the one with equilibrium vacancies counts from the pair, and equals the migration barrier. Clusters aren't allowed for. A guest that prefers another sort of site has to pay that difference too. A removed host atom joins its own pure element (body-centred cubic V; face-centred cubic Al; diamond), so energies for different sites aren't for one equilibrium. A relaxation volume is by how much the defect would swell the crystal at a fixed shape (which the bulk modulus also assumes), and directions are on the conventional cell's three axes.", "known_errors": "Against measurements, the main method's activation energies with equilibrium vacancies, taken at a pure element's chemical potential or midway between the two and not at these records' narrower limits, were 51% off on average (2.25 eV, and at worst 101% too high, for Mo in MoSi₂) for 10 cases in TiC, ZrC, NbC, NiAl, MoSi₂, TiSi₂, CoSi₂ and TiN, and 9 were too high. That misses our mark for the values. The other functionals erred alike. The cell's size and the search's limits explain a part. The rest, which wasn't tested, is probably that real samples are off stoichiometry, and diffuse by clusters of defects or along boundaries. So diffusion in a real film may be many decades faster. The barrier wasn't checked apart from the other terms. In tests, a final mesh 1.6 times as dense moved 9 barriers by 0.01 eV on average (0.4% of their size, and 0.03 eV at most), and 21 vacancies' formation energies by 0.03 eV on average (1.4% of their size, and 0.13 eV at most). Cells of twice the size moved 14 barriers by 0.09 eV on average (3.0% of their size, and 0.39 eV at most), and 12 vacancies' formation energies by 0.07 eV on average (2.3% of their size, and 0.29 eV at most). VASP in our DFT code's place moved 7 barriers by 0.01 eV on average (0.3% of their size, and 0.02 eV at most), and 4 vacancies' formation energies by 0.01 eV on average (0.3% of their size, and 0.02 eV at most). The search can miss a lower path or form. Of 53 routes that a test searched again, twice as hard and with other potentials, 4 ended with a saddle or a resting form over 0.1 eV lower, and 2 with one that much higher, by up to 23% of the barrier. Binding energies are less sure in proportion. The denser mesh moved 7 of them by 0.03 eV on average (9% of their size, and 0.06 eV at most), and the larger cells moved 10 by 0.04 eV (10%, and 0.14 eV at most).", "host": {"name": "V₂AlC", "structure": "layered MAX phase", "space_group": "P6_3/mmc (194)", "r²SCAN lattice constants, Å": [2.886, 2.886, 13.119], "r²SCAN bulk modulus, GPa": 185, "supercell": "128 sites, at least 11.54 Å from their images", "formation energy, eV per atom": {"r²SCAN": -0.62, "PBEsol": -0.58, "RPBE": -0.56, "optB86b-vdW": -0.57}}, "values": {"migration barrier, eV": {"r²SCAN": 0.89, "PBEsol": 0.84, "RPBE": 0.79, "optB86b-vdW": 0.81}, "vacancy's formation energy, eV": {"against pure Al": {"r²SCAN": 2.98, "PBEsol": 2.94, "RPBE": 2.66, "optB86b-vdW": 2.86}}, "activation energy with equilibrium vacancies, eV": {"against pure Al": {"r²SCAN": 3.99, "PBEsol": 3.9, "RPBE": 3.56, "optB86b-vdW": 3.79}}, "binding energy of the lowest pair, eV": {"r²SCAN": -0.12, "PBEsol": -0.11, "RPBE": -0.11, "optB86b-vdW": -0.11}, "activation energy at a fixed concentration of vacancies, eV": {"r²SCAN": 1.01, "PBEsol": 0.96, "RPBE": 0.89, "optB86b-vdW": 0.93}, "r²SCAN binding energy of a pair 5.0 Å apart, eV": -0.12, "the path's highest hop that moves the guest": {"in which": "the guest moves 2.86 Å", "its top over the lowest pair, eV": {"r²SCAN": 0.84, "PBEsol": 0.8, "RPBE": 0.77, "optB86b-vdW": 0.81}}, "directions": "That barrier is for travel within the (0 0 1) plane or any equivalent. No way in all three dimensions was established. A vacancy that goes further than 5.7 Å from the guest wasn't tried, and might open more directions at that barrier.", "agreement": "r²SCAN, PBEsol, RPBE and optB86b-vdW put the migration barrier from 0.79 to 0.89 eV, a spread of 11% of r²SCAN's value."}, "rates": {"about": "Each is log₁₀ of a rate in s⁻¹, as ν exp(−E/kT) with that functional's energy. ν is 4.5 THz, the frequency in a sine-shaped well of the limiting hop's r²SCAN height, length and mass. That leaves out the entropy and the number of equivalent hops, which can add two or more decades, and an error of 0.1 eV is 0.75 decades at 400 °C.", "one pair's passages over the highest saddle": {"100 °C": {"r²SCAN": 0.7, "PBEsol": 1.3, "RPBE": 2.0, "optB86b-vdW": 1.7}, "400 °C": {"r²SCAN": 6.0, "PBEsol": 6.3, "RPBE": 6.8, "optB86b-vdW": 6.6}, "800 °C": {"r²SCAN": 8.5, "PBEsol": 8.7, "RPBE": 9.0, "optB86b-vdW": 8.8}}}, "the lowest form, in r²SCAN": {"form": "The guest is on a site of Al, 0.01 Å from its centre. Empty site: Al (5.0 Å from the guest).", "guest's nearest atoms' distances, Å": {"V": [2.74, 2.74, 2.75, 2.75, 2.75, 2.75], "Al": [2.82, 2.83, 2.85, 2.85, 2.88, 2.88]}, "guest's moment, μB": 0.0, "relaxation volume, Å³": 0.2, "atoms around the guest (x y z from it, Å)": "V 1.44 0.83 -2.18; V 1.44 0.83 2.18; V -1.46 0.83 -2.18; V -1.46 0.83 2.18; V -0.01 -1.68 -2.18; V -0.01 -1.68 2.18; Al -1.42 2.44 0.00; Al 1.40 -2.45 0.00; Al -2.85 0.01 0.00; Al -1.42 -2.48 0.00; Al 1.49 2.46 0.00; Al 2.88 0.06 0.00"}, "the highest saddle, in r²SCAN": {"on a hop in which": "an atom of Al moves 2.76 Å", "that atom's nearest atoms' distances, Å": {"Al": [2.47, 2.7], "V": [2.53, 2.54, 2.88, 2.88, 2.93, 2.93]}, "guest's nearest atoms' distances, Å": {"V": [2.74, 2.74, 2.74, 2.74, 2.76, 2.76], "Al": [2.79, 2.83, 2.85, 2.88, 2.9]}, "guest's moment, μB": 0.0, "relaxation volume, Å³": 2.4, "atoms around the guest (x y z from it, Å)": "V 1.46 0.86 2.15; V 1.46 0.86 -2.15; V -0.03 -1.68 2.17; V -0.03 -1.68 -2.17; V -1.47 0.84 2.17; V -1.47 0.84 -2.17; Al 1.43 -2.39 0.00; Al 1.16 2.58 0.00; Al -1.43 -2.47 0.00; Al -2.88 0.00 0.00; Al -1.53 2.47 0.00"}, "path": {"about": "Energies here are r²SCAN's with the quicker settings, over form A, which is the lowest with the final ones. These hops can be repeated without end, and each round advances the guest by 2.5 Å along [1 2 0] on average.", "forms": {"A": {"energy, eV": 0.0, "form": "The guest is on a site of Al, 0.01 Å from its centre. Empty site: Al (5.0 Å from the guest)."}, "B": {"energy, eV": 0.17, "form": "The guest is on a site of Al, 0.01 Å from its centre. Empty site: Al (2.9 Å from the guest)."}}, "hops": [{"from": "A", "to": "B", "in which": "an atom of Al moves 2.76 Å", "top, eV": 0.88}, {"from": "B", "to": "B", "in which": "the guest moves 2.86 Å", "top, eV": 0.83}, {"from": "B", "to": "B", "in which": "an atom of Al moves 2.65 Å", "top, eV": 0.62}, {"from": "B", "to": "A", "in which": "an atom of Al moves 2.76 Å", "top, eV": 0.88}]}, "run_times": ["r²SCAN relaxation of the perfect supercell, in our DFT code (128 atoms): 65 s on 16 vCPUs (AMD EPYC).", "r²SCAN single points at the full cutoff, on the fine mesh with a search for lower electronic states, and on the coarse mesh, in our DFT code, 2 runs (127 to 128 atoms): 809 to 1,558 s each on 16 vCPUs (AMD EPYC).", "single points in PBEsol, RPBE, optB86b-vdW, in our DFT code, 2 runs (127 to 128 atoms): 161 to 207 s each on 8 vCPUs (AMD EPYC).", "relaxations of a reference crystal or molecule in each functional, in our DFT code, 10 runs (1 to 8 atoms): 4 to 51 s each on 8 vCPUs (AMD EPYC, Intel Xeon).", "a search for forms and paths with the learned potential PET-OMat-S 1.0, which only proposes structures (127 atoms): 388 s on 8 vCPUs (Intel Xeon).", "a stretch of the search for the lowest path, which is many r²SCAN relaxations and elastic bands, in our DFT code (127 atoms): 91 s on one H100.", "r²SCAN single points at the full cutoff, on the fine mesh with a search for lower electronic states, and on the coarse mesh, in our DFT code, 6 runs (127 to 128 atoms): 32 to 121 s each on one H100.", "single points in PBEsol, RPBE, optB86b-vdW, in our DFT code, 2 runs (127 to 128 atoms): 10 to 45 s each on one H100.", "a search for single sites' forms with the learned potential PET-OMat-S 1.0, which only proposes structures, 2 runs (127 to 128 atoms): 56 to 288 s each on 4 vCPUs (AMD EPYC, Intel Xeon).", "r²SCAN relaxations of one site, in our DFT code, 2 runs (127 to 128 atoms): 94 to 174 s each on 8 vCPUs (AMD EPYC, AMD EPYC 9755)."]}